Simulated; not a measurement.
{"formula": "K3RhO3", "space_group": "P-1", "property": "refractive index and optical absorption", "method": {"name": "r²SCAN by independent particles, moved to HSE06's gap, without excitons, local fields, phonons or spin–orbit coupling", "program": "dft"}, "notes": ["If this gap lies between the filled and the empty d levels of Rh, excitations within that shell can absorb light far below it.", "The onsets share the error of HSE06's gap. In our tests on 13 compounds of Ru, Rh or Os without moments, to which it gave under 2.3 eV, HSE06's gap was always wider than the measured one, by 0.35 eV on average.", "Coordinates of k are in the reciprocal axes of the conventional cell.", "The remaining notes are on the crystal's structure and ground state.", "In our tests on compounds of Rh, Ir, Pd, Pt or Au with oxygen or a halogen, the gap in r²SCAN was typically 30 to 50% narrower than HSE06's, which may itself be too wide."], "caution": "Some of these results are doubtful; see the notes after them.", "structure": {"cell": {"a": 6.172, "b": 6.405, "c": 7.314, "alpha": 83.81, "beta": 101.08, "gamma": 100.96}, "sites": [["K", "2i", 0.2688, 0.1784, 0.4549], ["K", "2i", 0.2618, 0.1835, 0.9464], ["K", "2i", 0.2465, 0.6368, 0.2344], ["Rh", "2i", 0.2766, 0.7381, 0.7529], ["O", "2i", 0.0338, 0.7469, 0.8621], ["O", "2i", 0.3294, 0.5016, 0.6607], ["O", "2i", 0.4906, 0.98, 0.7505]], "relaxed_in": "r²SCAN", "starting_structure": "a calculated one from the Open Quantum Materials Database"}, "values": {"refractive_index_at_long_wavelengths": 1.83, "electronic_permittivity": 3.37, "refractive_index_at_589_nm": 1.91, "refractive_index_at_589_nm_by_polarisation": {"at 39° from c": 1.78, "at 44° from a": 1.94, "at 36° from b": 2.0}, "birefringence_at_long_wavelengths": 0.192, "birefringence_at_589_nm": 0.226, "abbe_number": null, "onset_of_direct_absorption_at_1_per_μm_eV": 2.67, "onset_above_band_gap_eV": 0.08, "onset_of_direct_absorption_at_10_per_μm_eV": 4.16, "direct_absorption_at_589_nm_per_μm": 0, "efficiency_of_an_ideal_solar_cell_0.5_μm_thick_by_direct_absorption_percent": 7.9}, "ground_state": {"method": "r²SCAN", "program": "dft", "energy_above_hull_meV_per_atom": 51, "magnetic_order": "none"}, "notes_on_the_results": {"notes": ["The shift to HSE06's gap, of 1.48 eV, is probably set by d or f levels. It would then be false for the other transitions, and this spectrum far from the real one.", "Every transition is moved up by 1.48 eV, which makes the least direct gap 2.63 eV, as in HSE06. The band gap in HSE06 is 2.60 eV, and without phonons nothing is absorbed between the two.", "The transition across r²SCAN's least direct gap, at the zone-boundary point k = (0.5, −0.5, 0), is forbidden or nearly so: its Kane energy 2|p|²/m is under 0.01 eV. The first transition at that point whose mean Kane energy is 1 eV or more lies 2.99 eV higher.", "Some polarisation reaches 1 per μm at 2.65 eV, and at 2.77 eV all of them do, a spread of 0.11 eV. The first polarisation lies at 40° from b and the last at 28° from a, 89° apart.", "Up to 10 eV, the mean ε₂, smoothed by 0.1 eV, has 5 peaks, of which the lowest in energy and the most prominent are 0.66 at 3.0 eV, 1.1 at 4.2 eV, 7.5 at 6.3 eV and 6.5 at 8.1 eV.", "The mean index rises by 0.0961 from 656 to 486 nm, for an Abbe number of 9.5, which doesn't count, since the crystal absorbs at or near those wavelengths.", "Sunlight (AM1.5G) offers 5.1 mA/cm² above the band gap of 2.60 eV, of which a film 500 nm thick on a mirror, with no reflection at its front, absorbs 3.7. With only the radiative loss of a perfect absorber with that gap, a film's efficiency would be 7.9%. That is as uncertain as the absorption near the edge.", "The shift exceeds the gap that it corrects, so the strength of the absorption near the edge is uncertain.", "The remaining notes are on the crystal's structure and ground state.", "The crystal's relaxation moved far from the starting structure.", "Started from a learned potential's guess instead, DFT relaxes the crystal into another form, with space group Cmcm and 19.43 Å³ per atom, which is 34 meV per atom lower, and which the energy above the hull doesn't count."], "on_the_method": {"known_error": "In our test on pyrite, in which so large a shift was set by d levels, this method put the edge of absorption over 1 eV too high."}}, "run_times": {"this_property": ["HSE06 single point with band energies (14 atoms, 60 k-points, bands at 8 k-points): 37 s on 16 vCPUs (Intel Xeon).", "r²SCAN single point with independent-particle optics (14 atoms, 72 k-points, 36-point k-mesh for the optics, 126 bands, k·p interpolation between the k-points): 1.7 min on 4 vCPUs (Intel Xeon).", "r²SCAN single point with independent-particle optics (14 atoms, 72 k-points, 1 k-point for the optics, 30 empty bands): 52 s on 4 vCPUs (Intel Xeon).", "Together these used 20 vCPU-minutes."]}}